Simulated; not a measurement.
{"material": "amorphous ZrO₂", "defect": "Sr in place of Zr", "method": "These results are calculated by density functional theory, in the hybrid HSE06 unless a key names another functional. The film is modelled by 6 periodic cells, with no surface, which were chosen from 12 for a low energy and a wide gap. First the learned potential PET-MAD-S 1.6 quenched them from the melt at about 70 K/ps, with springs to keep hot anions from pairing. r²SCAN then aged each by keeping whichever of over 100 local disturbances lowered it, and r²SCAN+rVV10 relaxed it to zero stress. Plain r²SCAN then relaxed its atoms once more. Each site is a random Zr atom of a cell. The film only relaxes about the defect, and isn't melted or annealed with it, so an impurity that was there during growth may be bonded otherwise. Our plane-wave PAW DFT code relaxed each charge at fixed volume and spin, first in r²SCAN (500 eV) from distorted starts and from the neighbouring charges' structures, and then in HSE06 (450 eV) from the best of those, at Γ. Spin–orbit coupling and zero-point motion are left out. Charged cells have Kumagai and Oba's correction, and vertical levels that of Gake et al., both in our own code, with the film's dielectric constants from perturbation theory in r²SCAN, at Γ in one to three of its cells.", "known_error": "In our tests, mostly on vacancies, H and main-group guests in oxides and nitrides, a site's thermodynamic level in HSE06 moved by 0.05 eV in VASP at the same structures (root mean square), by 0.2 in a cell four times as large, and by 0.2 with 60% more starts, which moved a mean of six sites by 0.1. Most hardly moved, and a few by 1 eV or more. Those starts moved HSE06's vertical levels by 0.4 eV, and formation energies in both HSE06 and r²SCAN by 0.2, apart from two sites in Si₃N₄. Where we compared them, HSE06's gaps of such cells lay from about 1.5 eV under measured ones (SiO₂ and AlN) to about 1 over (Nb₂O₅), so whether a level near an edge is in a real film's gap isn't settled.", "check_against_measurements": "In HSE06, eleven vertical levels in amorphous oxides were 0.9 eV from measured absorption, photoemission and detrapping energies (root mean square), which misses our bar of 0.6, though an absorption also has the attraction that these leave out. The error in a change was 1.2 eV, against 2.1 for predicting none. HSE06's thermodynamic levels in two silicate glasses failed against redox potentials in melts: under 80% of pairs were in order, and changes were worse than predicting none. A melt compensates each charge and these cells don't, and the errors follow the defect's charge, by about 1 eV for each unit.", "definitions": "A level is the Fermi level at which two relaxed charges are equal in energy, whatever barrier lies between them. A vertical level keeps the atoms of its first charge, and has no attraction between electron and hole. Each method's edges are its own highest filled and lowest empty levels of the same cell with nothing added. They can be tail states, and they and the film's own traps can lie on the miscoordinated atoms that a fast quench leaves. U is the level at which a charge gains an electron less that at which it loses one. It is given only at sites where every carrier is on or beside the defect, and the spin on the Sr changes in both steps with no bond between anions made or broken, so its mean needn't be the difference of the mean levels. A carrier counts as spread if under about half of it lies in a sphere of 15 atoms' volume. So small a cell can't hold a shallow, hydrogen-like state. A state with no unpaired electron is spin-restricted. Each method has its own state of each charge, which is the lowest that it found, except that one with a spread carrier has to be 0.7 eV lower to count, and one with a carrier trapped elsewhere 0.5 eV. Charges that weren't tried can be lower, as the film itself can trap further carriers. A bond is any contact within 0.45 Å of the covalent radii's sum that no third atom bridges at over 80°. Formation energies have the Fermi level at the method's own valence edge, and exchange atoms with fcc Sr and ω-Zr. They leave out what the glass itself gained, where undoing the defect shows a gain. If the Sr held all the change, its formal valence would be the charge plus 4. An atom's spin or share is that in its Voronoi cell.", "charges_tried": ["0", "−1", "−2"], "site": "2 of 6", "place_angstrom": [6.09, 3.96, 3.24], "bonds_of_the_Zr_that_was_there_in_r2scan": "O at 1.97, O at 2.06, O at 2.14, O at 2.15, O at 2.23, O at 2.33 Å", "the_host_cells_atoms_by_number_of_bonds_in_r2scan": {"O": {"2": 3, "3": 43, "4": 26}, "Zr": {"5": 1, "6": 15, "7": 16, "8": 4}}, "structure_before_relaxing_made_from_the_r2scan_host": {"lattice_angstrom": [[10.861, 0.151, -0.11], [0.15, 10.76, 0.045], [-0.113, 0.045, 11.464]], "positions_angstrom": {"O1": [0.73, 4.31, 7.29], "O2": [6.19, 6.11, 2.67], "O3": [8.78, 1.59, 7.95], "O4": [4.35, 8.71, 2.46], "O5": [4.2, 3.57, 3.59], "O6": [9.13, 3.8, 9.23], "O7": [7.6, 9.47, 9.8], "O8": [1.07, 7.69, 3.89], "O9": [5.86, 8.81, 6.15], "O10": [7.68, 1.45, 10.52], "O11": [7.83, 4.8, 4.19], "O12": [6.76, 4.52, 10.33], "O13": [4.13, 9.44, 11.27], "O14": [4.54, 1.29, 11.32], "O15": [1.92, 7.58, 10.97], "O16": [0.41, 2.26, 9.18], "O17": [2.06, 2.89, 0.31], "O18": [6.11, 3.83, 1.19], "O19": [1.89, 5.22, 5.14], "O20": [6.24, 3.5, 5.52], "O21": [0.19, 0.56, 0.43], "O22": [4.6, 7.07, 7.99], "O23": [7.41, 7.14, 4.8], "O24": [0.77, 10.2, 3.79], "O25": [3.66, 10.44, 4.67], "O26": [0.07, 10.2, 6.84], "O27": [3.08, 10.4, 7.68], "O28": [3.69, 4.33, 6.91], "O29": [3.76, 1.9, 5.94], "O30": [10.2, -0.07, 9.42], "O31": [2.92, 2.02, 8.66], "O32": [1.68, 2.32, 4.25], "O33": [6.6, 6.89, 9.81], "O34": [0.8, 1.76, 6.66], "O35": [5.22, 6.02, 5.3], "O36": [10.17, 5.62, 4.28], "O37": [10.24, 1.79, 2.98], "O38": [8.07, 9.63, 7.39], "O39": [2.84, 6.3, 2.16], "O40": [9.06, 10.29, 1.9], "O41": [8.75, 6.04, 10.92], "O42": [6.71, 9.46, 3.83], "O43": [2.85, 5.44, 9.22], "O44": [2.15, 10.86, 10.16], "O45": [7.63, 2.49, 3.04], "O46": [9.8, 7.99, 6.16], "O47": [0.65, 5.04, 10.47], "O48": [8.58, 4.92, 1.79], "O49": [0.96, 8.74, 9.03], "O50": [7.55, 6.92, 7.42], "O51": [1.6, 6.89, 7.17], "O52": [6.26, 4.65, 7.89], "O53": [5.37, 1.07, 2.92], "O54": [9.03, 4.99, 6.86], "O55": [10.57, 6.73, 1.85], "O56": [10.1, 6.87, 8.51], "O57": [10.09, 3.06, 0.39], "O58": [6.09, 0.96, 6.67], "O59": [9.24, 8.35, 3.64], "O60": [0.41, 4.04, 2.4], "O61": [6.71, 10.44, 1.16], "O62": [7.72, 7.58, 1.28], "O63": [10.16, 8.82, 0.2], "O64": [8.83, 10.87, 4.72], "O65": [4.8, 6.33, 11.43], "O66": [9.67, 2.81, 5.3], "O67": [4.3, 3.73, 10.22], "O68": [3.55, 7.81, 4.91], "O69": [1.77, 8.99, 1.58], "O70": [2.76, 0.76, 2.15], "O71": [5.67, 1.89, 8.96], "O72": [5.43, 10.08, 8.53], "Zr73": [6.92, 5.76, 0.53], "Zr74": [5.48, 7.71, 4.08], "Zr75": [2.1, 3.29, 6.04], "Zr76": [3.45, 6.35, 6.39], "Zr77": [9.7, 1.86, 10.3], "Zr78": [2.2, 3.52, 9.95], "Zr79": [5.98, 2.73, 10.94], "Zr80": [10.01, 8.99, 7.95], "Zr81": [4.66, 10.47, 6.44], "Zr82": [8.51, 6.56, 3.11], "Zr83": [-0.11, 6.03, 6.3], "Zr84": [7.44, 0.43, 2.96], "Zr85": [0.94, 1.93, 1.68], "Zr86": [8.24, 5.58, 8.99], "Zr87": [4.92, 5.52, 9.45], "Zr88": [8.14, 9.26, 0.3], "Zr89": [8.09, 9.03, 5.37], "Zr90": [9.41, 3.56, 3.41], "Zr91": [4.7, 10.61, 1.38], "Zr92": [6.38, 8.25, 8.31], "Zr93": [7.22, 0.53, 8.55], "Zr94": [1.25, 6.65, 9.27], "Zr95": [5.25, 2.88, 7.09], "Zr96": [7.05, 5.39, 6.02], "Zr97": [2.51, 9.1, 3.61], "Zr98": [10.63, 8.91, 2.32], "Zr99": [10.33, 5.08, 0.46], "Zr100": [10.6, 0.93, 4.9], "Zr101": [3.9, 0.38, 9.58], "Zr102": [9.94, 3.18, 7.4], "Zr103": [0.9, 9.53, 11.03], "Zr104": [3.56, 7.54, 0.77], "Zr105": [1.12, 0.43, 8.23], "Zr106": [1.28, 5.77, 3.23], "Zr107": [3.61, 1.68, 3.81], "Sr108": [6.09, 3.96, 3.24]}}, "gap_in_hse06_ev": 5.35, "gap_in_r2scan_ev": 4.2, "levels": [{"charges": "0/−1", "above_valence_edge_in_hse06_ev": 2.07, "below_conduction_edge_in_hse06_ev": 3.28, "above_valence_edge_in_r2scan_ev": 0.97, "notes_on_hse06": ["Here the spin changes on the atoms beside the Sr, and hardly on the Sr itself."]}, {"charges": "−1/−2", "above_valence_edge_in_hse06_ev": 1.38, "below_conduction_edge_in_hse06_ev": 3.97, "above_valence_edge_in_r2scan_ev": 0.75, "notes_on_hse06": ["Here the spin changes on the atoms beside the Sr, and hardly on the Sr itself."]}, {"charges": "0/−2", "above_valence_edge_in_hse06_ev": 1.72, "below_conduction_edge_in_hse06_ev": 3.63, "above_valence_edge_in_r2scan_ev": 0.86}], "vertical_levels": [{"from_charge": "−1", "to_charge": "−2", "above_valence_edge_in_hse06_ev": 3.13, "below_conduction_edge_in_hse06_ev": 2.22}], "states_in_hse06": [{"charge": "0", "unpaired_electrons": 0, "carriers": "on or beside the defect", "lowest_of_the_charges_tried_at_fermi_levels": "below 1.72 eV", "formation_energy_in_r2scan_ev": 5.57, "bonds_of_the_added_Sr": "O at 2.29, O at 2.42, O at 2.47, O at 2.55, O at 2.59, O at 2.67, O at 2.79, O at 2.89 Å", "new_bonds_between_anions": ["O5–O32 at 1.46 Å"], "other_minima": [{"uncorrected_energy_over_this_in_hse06_ev": -0.11, "unpaired_electrons": 0, "carriers": "some trapped elsewhere in the film"}, {"uncorrected_energy_over_this_in_hse06_ev": 1.12, "unpaired_electrons": 2, "carriers": "some trapped elsewhere in the film"}], "unpaired_electrons_tried_in_either_method": [0, 2], "starts": {"HSE06": 4, "r²SCAN": 24}, "largest_force_ev_per_angstrom": 0.017, "relaxed_positions_of_atoms_that_moved_over_0.15_angstrom": {"O2": [6.22, 6.39, 2.6], "O5": [3.36, 3.56, 3.94], "O18": [6.15, 3.89, 1.03], "O20": [6.27, 3.44, 5.67], "O32": [2.07, 2.87, 3.92], "O34": [0.91, 1.76, 6.45], "O37": [10.67, 1.92, 3.2], "O45": [7.88, 2.3, 2.92], "O66": [9.55, 2.72, 5.33], "Zr85": [0.9, 2.02, 1.55], "Zr100": [10.46, 0.82, 4.96], "Zr107": [3.61, 1.42, 3.88], "Sr108": [5.8, 3.93, 3.29]}}, {"charge": "−1", "unpaired_electrons": 1, "carriers": "on or beside the defect", "formation_energy_in_r2scan_ev": 6.54, "correction_included_in_hse06_ev": 0.07, "bonds_of_the_added_Sr": "O at 2.35, O at 2.42, O at 2.48, O at 2.53, O at 2.54, O at 2.73, O at 2.96, O at 3.02 Å", "atoms_with_most_spin": [{"atom": "O45", "spin": 0.53, "from_the_added_atom_angstrom": 3.0, "bonds": "Zr at 2.04, Zr at 2.07, Sr at 3.02 Å"}, {"atom": "O37", "spin": 0.43, "from_the_added_atom_angstrom": 5.1, "bonds": "Zr at 2.07, Zr at 2.20, Zr at 2.24 Å"}], "other_minima": [{"uncorrected_energy_over_this_in_hse06_ev": 0.14, "unpaired_electrons": 1}, {"uncorrected_energy_over_this_in_hse06_ev": 0.41, "unpaired_electrons": 1}], "unpaired_electrons_tried_in_either_method": [1], "starts": {"HSE06": 3, "r²SCAN": 12}, "largest_force_ev_per_angstrom": 0.03, "relaxed_positions_of_atoms_that_moved_over_0.15_angstrom": {"O2": [6.19, 6.48, 2.64], "O5": [3.31, 3.49, 4.0], "O18": [6.2, 3.91, 1.07], "O19": [1.79, 5.35, 5.16], "O32": [1.39, 1.9, 4.2], "O37": [10.06, 1.79, 2.94], "O45": [7.92, 2.32, 2.83], "O55": [10.71, 6.71, 1.76], "O62": [7.84, 7.57, 1.18], "Zr75": [2.11, 3.34, 5.81], "Zr82": [8.35, 6.57, 3.12], "Zr107": [3.48, 1.53, 3.85], "Sr108": [5.54, 4.12, 3.31]}}, {"charge": "−2", "unpaired_electrons": 0, "lowest_of_the_charges_tried_at_fermi_levels": "above 1.72 eV", "formation_energy_in_r2scan_ev": 7.29, "correction_included_in_hse06_ev": 0.28, "bonds_of_the_added_Sr": "O at 2.34, O at 2.44, O at 2.46, O at 2.51, O at 2.58, O at 2.60, O at 2.83, O at 2.93 Å", "unpaired_electrons_tried_in_either_method": [0], "starts": {"HSE06": 2, "r²SCAN": 8}, "largest_force_ev_per_angstrom": 0.01, "relaxed_positions_of_atoms_that_moved_over_0.15_angstrom": {"O2": [6.21, 6.44, 2.64], "O5": [3.41, 3.48, 4.05], "O18": [6.14, 3.93, 1.04], "O20": [6.3, 3.45, 5.7], "O25": [3.55, 10.36, 4.77], "O32": [1.49, 1.92, 4.33], "Zr75": [2.14, 3.33, 5.84], "Zr90": [9.25, 3.51, 3.38], "Zr107": [3.48, 1.52, 3.88], "Sr108": [5.68, 3.99, 3.33]}}]}